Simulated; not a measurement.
{"formula": "C5H9LuN2O8", "space_group": "C222_1", "property": "band gap", "method": {"name": "HSE06, without phonons or spin–orbit coupling, but for the values that name the coupling", "program": "dft"}, "notes": ["HSE06's band edges were sought on its k-mesh, at points where the ground state's bands lie at or near their edges, and where its own levels pointed to a narrower gap. So a place that symmetry doesn't fix is usually taken from those bands, and is only rough.", "Coordinates of k are in the reciprocal axes of the conventional cell."], "structure": {"cell": {"a": 6.561, "b": 18.155, "c": 8.287}, "sites": [["N", "8c", 0.1417, 0.0603, 0.1662], ["H", "4a", 0.747, 0, 0], ["H", "4b", 0, 0.1537, 0.25], ["H", "4b", 0, 0.8111, 0.25], ["H", "8c", 0.1605, 0.0046, 0.1724], ["H", "8c", 0.2093, 0.2088, 0.4417], ["H", "8c", 0.2396, 0.0915, 0.0994], ["Lu", "4b", 0, 0.3567, 0.25], ["C", "4a", 0.5788, 0, 0], ["C", "4b", 0, 0.0937, 0.25], ["C", "4b", 0, 0.8717, 0.25], ["C", "8c", 0.2343, 0.2554, 0.5251], ["O", "8c", 0.013, 0.4491, 0.4284], ["O", "8c", 0.1669, 0.096, 0.7275], ["O", "8c", 0.173, 0.3178, 0.4816], ["O", "8c", 0.177, 0.257, 0.1565]], "relaxed_in": "r²SCAN+rVV10", "starting_structure": "a measured one from the Crystallography Open Database"}, "values": {"band_gap_eV": 6.33, "gap_type": "indirect", "valence_top_at": "Γ", "conduction_bottom_at": "near k = (0.42, 1, 0)", "least_direct_gap_eV": 6.38, "least_direct_gap_at": "zone-boundary point k = (0.5, 0.5, 0)", "band_gap_with_spin_orbit_eV": 6.28}, "ground_state": {"method": "r²SCAN+rVV10", "program": "dft", "energy_above_hull_meV_per_atom": 121, "band_gap_eV": 5.01, "magnetic_order": "none"}, "notes_on_the_results": {"notes": ["The gap with spin–orbit coupling is HSE06's, less the 0.05 eV that the coupling takes from the gap in r²SCAN on this structure."], "on_the_method": {"known_error": "In our tests on 19 crystals other than halides to which it gave over 6 eV, HSE06 missed the measured gap, mostly an edge of absorption, by 0.65 eV on average, and was usually too narrow."}}, "run_times": {"this_property": ["HSE06 single point with band energies (50 atoms, 15 k-points, bands at 6 k-points): 48 s on 16 vCPUs (AMD EPYC).", "r²SCAN single point (50 atoms, 24 k-points): 26 s on 4 vCPUs (AMD EPYC).", "r²SCAN single point (50 atoms, 72 k-points): 17 s on 16 vCPUs (AMD EPYC).", "r²SCAN single point with band energies, 3 runs (50 atoms, 24 k-points): from 9 s (bands at 20 k-points) to 28 s (bands at 50 k-points) on 16 vCPUs (AMD EPYC), summing to 58 s.", "r²SCAN+SOC single point with band energies (50 atoms, 24 k-points, with a search for the band edges over many further k-points): 2.0 min on 16 vCPUs (AMD EPYC).", "Together these used 67 vCPU-minutes.", "Of these, the runs added for a study of the band edges with spin–orbit coupling (methods run: r²SCAN, r²SCAN+SOC) used 54 vCPU-minutes.", "A calculation may also rest on runs that weren't added for it."]}}